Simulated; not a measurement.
{"formula": "VCoP", "space_group": "Pnma", "property": "Bader charges", "method": {"name": "r²SCAN, with Bader's analysis of the density", "program": "our DFT code", "known_error": "In our tests on over 100 crystals, our DFT code's and VASP's mean charges of an element differed by 0.01 e in the median, and by about 0.3 e at most, in perchlorates, where our DFT code's match a calculation with all the electrons."}, "notes": ["A Bader charge is not an oxidation state: in a salt it's usually smaller, and in an alloy it also counts how the atoms share the space.", "Our own script averages the atoms' charges, and gives any maximum of the density on a bond between two like atoms of a non-metal or metalloid to those atoms.", "Electrons between the atoms, as in an electride, count as an atom's unless the density has a maximum there.", "The remaining notes are on the crystal's structure and ground state.", "r²SCAN can give a metal moments that are too large, or that the real one lacks, and can choose the wrong order."], "caution": "The crystal's structure or ground state is in some doubt; see the notes after the results.", "structure": {"cell": {"a": 5.818, "b": 3.545, "c": 6.621}, "sites": [["V", "4c", 0.0262, 0.25, 0.1728], ["Co", "4c", 0.1405, 0.25, 0.5619], ["P", "4c", 0.2661, 0.25, 0.8759]], "relaxed_in": "r²SCAN", "starting_structure": "a calculated one from the Materials Project"}, "values": {"mean_charges_e": {"V": 1.18, "Co": -0.14, "P": -1.04}, "mean_basin_volumes_Å3": {"V": 9.3, "Co": 10.5, "P": 14.3}}, "ground_state": {"method": "r²SCAN", "program": "our DFT code", "energy_above_hull_meV_per_atom": 0, "magnetic_order": "antiferromagnetic"}, "notes_on_the_results": {"notes": ["The remaining notes are on the crystal's structure and ground state.", "The ground state's bands, in r²SCAN, touch or overlap only slightly, and that functional can close a real gap."]}, "run_times": {"this_property": ["Our DFT code, r²SCAN single point with Bader charges (12 atoms, 600 k-points, spin-polarised): 1.8 min on 16 vCPUs (Intel Xeon)."]}}